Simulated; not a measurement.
{"formula": "Ce2RuAl", "space_group": "P6_3cm", "property": "relaxed structure and formation energy", "method": {"name": "r²SCAN", "program": "dft", "known_error": "On alloys and other crystals with few anions or none in our tests, it missed measured formation enthalpies by 0.05 eV per atom and volumes by 1.5% on average. Its competing phases and elements may have used any of our builds. Put on one zero, their energies agreed within 0.13 meV per atom in nine of ten, but about one magnetic run in fifty ended in another state."}, "notes": ["A learned potential took the relaxation's first steps, and DFT finished it. No distortion of lower symmetry was looked for, except any that an order of spins or orbitals brings, so the crystal may be unstable against one.", "The hull is built from a list of measured and predicted phases of these elements, in the same method. Most of those were relaxed by a learned potential and then loosely by DFT, which in a few left the potential's cell as it was.", "In our tests the cohesive energies of 22 transition metals missed by 0.4 eV per atom on average, and a compound carries its elements' errors in proportion.", "The states at the Fermi level are averaged over about 0.1 eV.", "A label such as Ce1 counts that element's sites, in the structure's order.", "The formation energy is relative to fcc Ce, hcp Ru and fcc Al.", "Our list of phases has no other structure of this formula, so none was compared.", "r²SCAN leaves the 4f electron of trivalent Ce at the Fermi level, which can make an insulator a metal. A partly filled 4f shell has several states in r²SCAN, and a calculation can end in one that is up to 0.1 eV per atom above the lowest.", "r²SCAN can give a metal moments that are too large, or that the real one lacks, and can choose the wrong order.", "The moment on Ce is the spin alone, without the orbital moment, which opposes the spin and is usually larger."], "caution": "Some of these results are doubtful; see the notes after them.", "structure": {"cell": {"a": 7.821, "c": 9.847}, "sites": [["Ce", "6c", 0.2543, 0, 0], ["Ce", "6c", 0.4225, 0, 0.3188], ["Ru", "6c", 0.3484, 0, 0.6659], ["Al", "2a", 0, 0, 0.2477], ["Al", "4b", "1/3", "2/3", 0.0848]], "relaxed_in": "r²SCAN", "before_relaxation": {"source": "a calculated one from the Materials Project", "space_group": "P6_3cm", "cell": {"a": 7.815, "c": 9.856}, "sites": [["Ce", "6c", 0.2552, 0, 0], ["Ce", "6c", 0.4219, 0, 0.3182], ["Ru", "6c", 0.345, 0, 0.6624], ["Al", "2a", 0, 0, 0.2476], ["Al", "4b", "1/3", "2/3", 0.0844]]}}, "values": {"formation_energy_eV_per_atom": -0.533, "energy_above_hull_meV_per_atom": 0, "cohesive_energy_eV_per_atom": 4.99, "band_gap_eV": 0.0, "states_at_fermi_level_per_eV_per_atom": 1.06, "unenhanced_sommerfeld_coefficient_mJ_per_K2_per_mol_of_atoms": 2.49, "density_g_per_cm3": 7.8, "volume_Å3_per_atom": 21.74, "magnetic_order": "ferromagnetic", "kind_of_order_is_decided_in_this_method": false, "net_moment_μB_per_formula_unit": 0.88, "dimensions_of_bonding": 3, "is_polar": true, "nearest_neighbours_Å": {"Ce–Ru": 2.34, "Ru–Al": 2.67}, "neighbours": {"Ce1": "4 Ru (2 at 2.94, 1 at 3.37 and 1 at 3.51 Å), 4 Al (2 at 3.08, 1 at 3.15 and 1 at 3.18 Å) and 6 Ce at 3.09 to 3.44 Å", "Ce2": "4 Ru (1 at 2.34, 2 at 3.41 and 1 at 3.47 Å), 4 Ce (1 at 3.09, 2 at 3.39 and 1 at 3.40 Å) and 3 Al (2 at 3.28 and 1 at 3.38 Å)", "Ru": "8 Ce (1 at 2.34, 2 at 2.94 and 5 at 3.37 to 3.51 Å) and 3 Al (2 at 2.67 and 1 at 2.84 Å)", "Al1": "3 Ru at 2.84 Å and 9 Ce (3 at 3.15, 3 at 3.18 and 3 at 3.38 Å) [icosahedron]", "Al2": "3 Ru at 2.67 Å and 6 Ce (3 at 3.08 and 3 at 3.28 Å)"}, "lowest_mixture_of_other_formulas": [{"formula": "Ce3Ru2Al2", "space_group": "Pnma", "share_of_atoms": 0.875, "formation_energy_eV_per_atom": -0.576, "structure_is_by_analogy": true}, {"formula": "Ce", "share_of_atoms": 0.125}], "energy_above_that_mixture_meV_per_atom": -29}, "notes_on_the_results": {"notes": ["The relaxed crystal is itself among the listed phases, one from the Materials Project, and the Materials Project or the COD lists a sample in its space group.", "The magnetic order is undecided, since the lowest states are too close to rank with confidence."]}, "run_times": {"relaxation_and_ground_state": ["r²SCAN single point, 2 runs (24 atoms): 33 s (100 k-points, light settings) and 71 s (3×3×3 k-mesh, spin-polarised) on 4 vCPUs (AMD EPYC).", "r²SCAN single point, 17 runs (spin-polarised): from 28 s (24 atoms, 100 k-points, light settings) to 3.9 min (48 atoms, 72 k-points, light settings) on 16 vCPUs, summing to 26 min.", "r²SCAN relaxation (24 atoms, 100 k-points, spin-polarised, 8 steps): 2.0 min on 16 vCPUs (AMD EPYC).", "r²SCAN single point with band energies (24 atoms, 240 k-points, bands at 68 k-points, spin-polarised): 2.2 min on 16 vCPUs (AMD EPYC).", "Together these used 8.3 vCPU-hours."]}}